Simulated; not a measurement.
{"formula": "Nb2CAs", "space_group": "P6_3/mmc", "property": "the optical frequencies, with the atoms that move in each", "method": {"name": "lattice dynamics at Γ, starting from the crystal as relaxed in revTPSS", "program": "VASP 6.6.1", "run_in": "revTPSS", "as_run": ["VASP calculated the vibrations at Γ from displacements in revTPSS, for the relaxed crystal."], "in_general": "The harmonic frequencies at the zone centre of the primitive cell are calculated in the ground state's own method and magnetic order, for a metal or an insulator. They leave out the longitudinal shift, anharmonicity and the rest of the zone, so they can't show that a crystal is stable. Against 15 or more crystals' measurements, r²SCAN's and HSE06's highest frequency was typically 2 or 3% off, more if soft. Our DFT code gives the force constants, or VASP the forces on displaced atoms, from which our own scripts take them. The scripts impose the crystal's symmetry and the acoustic sum rule, and find the modes."}, "notes": ["VASP calculated the vibrations at Γ from displacements in revTPSS, for the relaxed crystal."], "values": {"lowest_optical_vibration_at_Γ_in_cm⁻¹": 115, "highest_vibration_at_Γ_without_the_longitudinal_shift_in_cm⁻¹": 629}, "structure": {"cell": {"a": 3.311, "c": 11.934}, "sites": [["Nb", "4f", "1/3", "2/3", 0.5946], ["C", "2a", 0, 0, 0], ["As", "2c", "1/3", "2/3", 0.25]], "relaxed_in": "revTPSS", "starting_structure": "a calculated one from the Materials Project"}, "notes_on_the_results": {"notes": ["Optical vibrations at Γ in cm⁻¹, each with the element that has the largest share of its kinetic energy: 115 (×2, 94% Nb), 136 (×2, 68% As), 152 (97% Nb), 190 (62% As), 204 (×2, 100% Nb), 204 (×2, 73% As), 238 (×2, 68% Nb), 263 (71% As), 276 (100% Nb), 295 (62% Nb), 547 (96% C), 549 (97% C), 620 (×2, 94% C), 629 (×2, 94% C).", "Each element's frequency in cm⁻¹, if one of its atoms moved in every primitive cell, all in step, with the other atoms held, as a root mean square over sites and directions: Nb 207, C 584 and As 196. That leaves out the forces between an atom and its own copies, the nearest 3.3 Å away, so an atom that moved alone could be far faster. The root mean square of all the frequencies at Γ, with the three acoustic ones as zero, is 341 cm⁻¹."]}, "run_times": {"this_calculation": ["VASP, revTPSS forces in one displaced cell for Γ phonons, 8 runs (8 atoms, 1,125 k-points): 3.4 to 9.0 min each on 16 vCPUs (AMD EPYC), summing to 52 min."]}}